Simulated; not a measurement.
{"formula": "InNbO4", "space_group": "P2/c", "property": "Seebeck coefficient against doping and temperature", "of": {"carriers": "holes"}, "method": {"name": "Boltzmann equation at a constant relaxation time, on HSE06's bands with spin–orbit coupling, as our own script fitted them to its levels and r²SCAN's", "program": "The DFT code and BoltzTraP2 26.3.1", "known_error": "In our only tests with gaps over 1 eV in r²SCAN, on three oxides and TiCoSb, whose gaps reach 2.2 eV, it fell short of all 14 measured coefficients, typically by a third."}, "notes": ["BoltzTraP2 interpolated the bands from 415 k-points that symmetry leaves distinct, and misses further points near the edges by about 2 meV.", "Each mass is that of one parabolic band with as many holes and the same conductivity or Seebeck coefficient.", "The values without an axis are for grains of all orientations side by side. In so low a symmetry the axes are the conductivity's principal ones, which are found anew at each doping and temperature.", "While one sign of carrier conducts, the coefficient depends on how the relaxation time changes with energy, and not on its length. The second set of values has scattering in proportion to the density of states, which in doped crystals missed measurements by more, nearly always falling short, and sometimes had the wrong sign.", "Doping only moves the Fermi level in the static crystal's bands, which is crude at 10²¹ per cm³. Phonon drag and polarons are left out, and whether the crystal can be so doped or so heated isn't calculated.", "The remaining notes are on the crystal's structure and ground state.", "In a wide-gap oxide of Ti, V, Nb, Ta, Mo or W, the gap in r²SCAN is typically 0 to 15% below the measured edge of absorption, by our tests."], "caution": "Some of these results are doubtful; see the notes after them.", "structure": {"cell": {"a": 4.859, "b": 5.797, "c": 5.153, "beta": 91.02}, "sites": [["In", "2e", 0, 0.1812, 0.25], ["Nb", "2f", 0.5, 0.6783, 0.25], ["O", "4g", 0.2404, 0.1188, 0.5985], ["O", "4g", 0.2851, 0.3974, 0.0615]], "relaxed_in": "r²SCAN", "starting_structure": "a measured one from the Crystallography Open Database"}, "values": {"net_doping_per_cm3": [1e+18, 1e+19, 1e+20, 1e+21], "seebeck_coefficient_microvolt_per_K": {"300 K": [676, 478, 289, 148], "600 K": [808, 610, 413, 226], "900 K": [861, 663, 465, 270]}, "seebeck_coefficient_with_scattering_by_density_of_states_microvolt_per_K": {"300 K": [575, 378, 185, 32], "600 K": [700, 502, 305, 126], "900 K": [775, 577, 380, 192]}, "seebeck_coefficient_by_axis_microvolt_per_K": {"best conducting": {"300 K": [670, 473, 282, 139], "600 K": [801, 603, 406, 221], "900 K": [856, 658, 460, 266]}, "second": {"300 K": [692, 494, 306, 164], "600 K": [821, 623, 426, 237], "900 K": [868, 670, 472, 276]}, "third": {"300 K": [667, 470, 280, 141], "600 K": [800, 602, 406, 221], "900 K": [858, 660, 462, 268]}}, "conductivity_over_relaxation_time_1e18_per_ohm_m_s": {"300 K": [0.013, 0.13, 1.2, 9.9], "600 K": [0.0081, 0.081, 0.8, 7.3], "900 K": [0.0061, 0.061, 0.6, 5.7]}, "conductivity_over_relaxation_time_by_axis_1e18_per_ohm_m_s": {"best conducting": {"300 K": [0.017, 0.17, 1.6, 12], "600 K": [0.01, 0.1, 0.99, 8.9], "900 K": [0.0073, 0.073, 0.73, 6.9]}, "second": {"300 K": [0.011, 0.11, 1.1, 9.6], "600 K": [0.0082, 0.082, 0.81, 7.6], "900 K": [0.0064, 0.064, 0.64, 6.1]}, "third": {"300 K": [0.01, 0.1, 0.98, 7.4], "600 K": [0.0061, 0.061, 0.6, 5.4], "900 K": [0.0044, 0.044, 0.44, 4.2]}}, "fermi_level_below_the_valence_band_top_eV": {"300 K": [-0.13, -0.07, -0.01, 0.07], "600 K": [-0.35, -0.23, -0.11, 0.02], "900 K": [-0.59, -0.42, -0.24, -0.05]}, "conductivity_mass_in_electron_masses": {"300 K": [2.2, 2.2, 2.3, 2.9], "600 K": [3.5, 3.5, 3.5, 3.9], "900 K": [4.6, 4.7, 4.7, 4.9]}, "seebeck_mass_in_electron_masses": {"300 K": [4.1, 4.1, 4.3, 6.0], "600 K": [5.7, 5.7, 5.7, 6.0], "900 K": [5.7, 5.7, 5.7, 5.7]}, "highest_power_factor_over_relaxation_time_1e10_W_per_m_K2_s": {"300 K": 21, "600 K": 37, "900 K": 42}, "doping_at_that_power_factor_per_cm3": {"300 K": 1e+21, "600 K": 1e+21, "900 K": 1e+21}, "seebeck_coefficient_at_that_power_factor_microvolt_per_K": {"300 K": 148, "600 K": 226, "900 K": 270}, "gap_of_these_bands_eV": 4.8}, "ground_state": {"method": "r²SCAN", "program": "dft", "energy_above_hull_meV_per_atom": 0, "magnetic_order": "none"}, "notes_on_the_results": {"notes": ["The bands are r²SCAN's, corrected by a fit to HSE06's own levels at 44 k-points. Near the edges the fit misses a point that is left out of it by about 7 meV, on average.", "The bands have a gap of 4.80 eV, against a gap of 3.79 eV in r²SCAN with spin–orbit coupling.", "Within 0.3 eV of their top, the valence bands have maxima at a point near k = (0.32, 0, −0.25) (2 valleys), at the zone-boundary point k = (0, 0.5, 0) (one valley, 0.07 eV lower), at the zone-boundary point k = (0.5, 0, 0) (one valley, 0.10 eV lower) and at a point near k = (0.21, 0.5, 0.39) (2 valleys, 0.21 eV lower). Here k is in the reciprocal axes of the conventional cell. Valleys with a barrier of under 15 meV between them count as one.", "The highest power factor is sought among the dopings of 10¹⁷ to 10²¹ per cm³ that give the coefficient the carriers' own sign, and leave the Fermi level within 0.5 eV of the gap. At 300, 600 and 900 K it is still rising at one of those limits."]}, "run_times": {"this_property": ["r²SCAN+SOC single point with band energies, 9 runs (12 atoms, 72 k-points): from 9 s (bands at 5 k-points) to 54 s (bands at 86 k-points) on 16 vCPUs, summing to 4.3 min.", "Gaussian-process model of a hybrid's correction to the bands, 3 runs: 3 to 4 s each on 4 vCPUs (Intel Xeon), summing to 10 s.", "HSE06+SOC single point with band energies, 2 runs (12 atoms, 36 k-points, light settings): 6.2 min (bands at 12 k-points) and 6.9 min (bands at 18 k-points) on 16 vCPUs (AMD EPYC).", "BoltzTraP2, band interpolation and Boltzmann transport (12 atoms, 14 bands, 415 irreducible k-points): 9 s on 4 vCPUs (Intel Xeon).", "BoltzTraP2, band interpolation and search for valleys (12 atoms, 14 bands, 415 irreducible k-points): 4 s on 4 vCPUs (Intel Xeon).", "Together these used 4.7 vCPU-hours."]}}